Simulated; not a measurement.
{"formula": "Ba5Pt2Au", "space_group": "Cmcm", "property": "orbital make-up of the electronic states", "method": {"name": "r²SCAN, with Löwdin's projections of the states", "program": "our DFT code", "known_error": "In our tests on 61 crystals, our DFT code and VASP agreed within 0.05 eV on a centre and 1 point on a share nine times in ten, but another choice of orbitals often changes a share by 10 to 60% of itself, and typically moves a centre by 0.1 eV, or by 0.3 for an early metal's d and 0.7 for a metal's p."}, "notes": ["Our DFT code projects the states on free atoms' orbitals, made orthogonal by Löwdin's method, and our own script averages over energy, so counts and shares are approximate.", "A shell's centre is the mean energy of the middle 80% of its filled states, over all its element's atoms, and its marks are the means around their 10% and 90% points. Its count includes its share of the bonds, so a formally empty shell has one too.", "Energies are from the Fermi level, and states are counted down to −12 eV, or −17 for Ba 5p. A shell may have gaps between its marks, so its centre is a mean and needn't be a level. Weight in a distant band can pull a mark far out, and the centre too.", "Densities of states are of both spins, and are converged to about 5%, except beside narrow peaks and in dips. Those at the Fermi level are averaged over about 0.1 eV, so beside a steep edge they take in its tail.", "The rest of the states lies in shells that aren't named, such as most elements' outer s, or in no orbital, as between the atoms. Most metals' empty p shells aren't projected on, so their neighbours' counts and shares take in part of that weight.", "The empty d shell of Ba is projected on for the shares, and not for the counts.", "The d shell of Ba is wide enough to take in part of the neighbours' states, so its weight at the Fermi level can be too high.", "These states are calculated without spin–orbit coupling, which would split Au 5d, Ba 5p and Pt 5d."], "structure": {"cell": {"a": 6.332, "b": 14.846, "c": 15.45}, "sites": [["Ba", "4c", 0, 0.2332, 0.25], ["Ba", "8f", 0, 0.0495, 0.6165], ["Ba", "8f", 0, 0.3288, 0.5586], ["Pt", "8f", 0, 0.1484, 0.0572], ["Au", "4c", 0, 0.7791, 0.25]], "relaxed_in": "r²SCAN", "starting_structure": "a calculated one from the Alexandria database"}, "values": {"filled_shells": {"Ba 5p": {"electrons_per_atom": 6.0, "centre_eV": -14.24, "lower_mark_eV": -14.5, "upper_mark_eV": -14.0}, "Pt 5d": {"electrons_per_atom": 9.5, "centre_eV": -2.89, "lower_mark_eV": -3.1, "upper_mark_eV": -2.7}, "Au 5d": {"electrons_per_atom": 9.9, "centre_eV": -4.81, "lower_mark_eV": -4.9, "upper_mark_eV": -4.7}}, "states_at_the_fermi_level_per_eV_per_atom": 0.41, "mean_states_per_eV_per_atom_in_ranges_from_the_fermi_level": {"−1.5 to 0 eV": 0.42, "−0.3 to 0 eV": 0.51, "0 to 0.3 eV": 0.61, "0 to 1.5 eV": 1.14}, "shares_at_the_fermi_level_percent": {"Ba 5d": 63, "Pt 5d": 2, "the rest": 35}, "states_at_the_fermi_level_per_eV_per_atom_of_its_element": {"Ba 5d": 0.41, "Pt 5d": 0.032, "Au 5d": 0.013}}, "ground_state": {"method": "r²SCAN", "program": "our DFT code", "energy_above_hull_meV_per_atom": 63, "magnetic_order": "none"}, "notes_on_the_results": {"notes": ["Within 1.5 eV of the Fermi level the density of states, per eV and atom and averaged over about 0.1 eV, is highest (1.97) at +1.30 eV. Unaveraged, it is under 0.002, as in a gap or a very light band, from about −2.28 to −1.18 eV."]}, "run_times": {"this_property": ["Our DFT code, r²SCAN single point with density of states, 2 runs (16 atoms, 108 k-points, 605-point k-mesh for the density of states): 50 to 62 s each on 16 vCPUs (AMD EPYC).", "Of these, the runs added for the analysis of the shells (methods run: r²SCAN) used 13 vCPU-minutes.", "Of these, the runs added for the analysis of the Fermi level (methods run: r²SCAN) used 17 vCPU-minutes.", "A calculation may also rest on runs that weren't added for it."]}}